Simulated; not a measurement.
{"formula": "Rb2CdPH", "space_group": "P2_1/m", "property": "band gap", "method": {"name": "HSE06, without phonons or spin–orbit coupling, but for the values that name the coupling", "program": "dft", "known_error": "In our tests on 150 semiconductors to which it gave 1 to 4 eV, HSE06 missed the measured gap by 0.3 eV on average, and was up to about 1 eV too narrow in ionic ones."}, "notes": ["HSE06's band edges were sought on its k-mesh, at points where the ground state's bands lie at or near their edges, and where its own levels pointed to a narrower gap. So a place that symmetry doesn't fix is usually taken from those bands, and is only rough.", "Coordinates of k are in the reciprocal axes of the conventional cell."], "structure": {"cell": {"a": 7.311, "b": 4.353, "c": 9.49, "beta": 108.99}, "sites": [["Rb", "2e", 0.1644, 0.25, 0.4003], ["Rb", "2e", 0.2268, 0.25, 0.9521], ["Cd", "2e", 0.5376, 0.25, 0.7396], ["P", "2e", 0.6444, 0.25, 0.2938], ["H", "2e", 0.811, 0.25, 0.8224]], "relaxed_in": "r²SCAN+rVV10", "starting_structure": "a calculated one from the Alexandria database"}, "values": {"band_gap_eV": 2.33, "gap_type": "indirect", "valence_top_at": "near k = (0.5, 0.4, 0)", "conduction_bottom_at": "near k = (0.33, 0, −0.29)", "least_direct_gap_eV": 2.43, "least_direct_gap_at": "near k = (0.33, 0, −0.29)", "band_gap_with_spin_orbit_eV": 2.33}, "ground_state": {"method": "r²SCAN+rVV10", "program": "dft", "energy_above_hull_meV_per_atom": 36, "band_gap_eV": 1.9, "magnetic_order": "none"}, "notes_on_the_results": {"notes": ["Spin–orbit coupling doesn't change the gap in r²SCAN on this structure, and so is taken not to change HSE06's."]}, "run_times": {"this_property": ["HSE06 single point with band energies (10 atoms, 36 k-points, bands at 10 k-points): 35 s on 16 vCPUs (AMD EPYC).", "r²SCAN single point, 2 runs (10 atoms): 12 s (36 k-points) and 25 s (140 k-points) on 4 vCPUs (Intel Xeon).", "r²SCAN single point with band energies (10 atoms, 36 k-points, bands at 85 k-points): 11 s on 16 vCPUs (Intel Xeon).", "r²SCAN single point with band energies, 2 runs (10 atoms, 36 k-points): 18 s (bands at 59 k-points) and 39 s (bands at 66 k-points) on 4 vCPUs (Intel Xeon).", "r²SCAN+SOC single point with band energies (10 atoms, 36 k-points, with a search for the band edges over many further k-points): 13 s on 16 vCPUs (Intel Xeon).", "Together these used 22 vCPU-minutes.", "Of these, the runs added for a study of the band edges with spin–orbit coupling (methods run: r²SCAN, r²SCAN+SOC) used 13 vCPU-minutes.", "A calculation may also rest on runs that weren't added for it."]}}